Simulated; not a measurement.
{"material": "amorphous SiO₂/largely crystalline HfO₂ with an oxide layer of 75% Sr and 25% Ta", "family": "dipole layers between amorphous silica and largely crystalline hafnia", "design": {"dopant": "Sr", "codopant": "Ta", "share": 25}, "added_cations_1e14_per_cm2": {"Sr": 5.44, "Ta": 1.81}, "method": "Learned potentials made this structure. NEP89 quenched the two films, and PET-MAD relaxed them, and then, with every mass set to 25 u, melted the middle of the stack at 5000 K, held it at 3200 K for 4.5 ps, cooled it to 1400 K in 9 ps and then to 100 K, and relaxed it. r²SCAN at 500 eV (PAW, Γ point, dipole correction) then relaxed it for up to 12 steps, towards 0.12 eV/Å. Atoms tagged 0 stayed where the potentials put them, and those tagged 2 moved as one body. The undoped stacks' and crystalline oxides' values were calculated beforehand in the DFT code, with the same PAW files. A threshold shift is the vacuum step of a blank, which is the same stack with a layer of HfO₂, less this stack's.", "check_against_measurements": "This method missed its check: for six elements, differences between mean shifts were 0.32 V off, where 0.25 was allowed and predicting no change gives 0.44. That supports a large change's direction, and not its size. The other quantities are unchecked. Measured with Sr alone, in other stacks: the most negative of five caps of unknown dose (Kirsch et al., Applied Physics Letters, 2008), whose shifts were 0.25 to 0.6 V in size (Sivasubramani et al., VLSI Symposium 2007).", "limits": "There is no silicon channel, gate metal or fixed charge, and the layer was put at the interface by hand. The potentials have no explicit long-range electrostatics. PET-MAD's energies favour large dipoles more than r²SCAN's do, so it probably exaggerates differences between layers. The slab's free faces can set its gap. The melt's height is fixed by an assumed volume for each oxide, which the added thickness mostly repeats.", "note": "This is one small glass. Its step scatters from glass to glass by 0.6 to 1.2 V, depending on the layer, so only the mean of many is a prediction. A state's shares are as the DFT code divides it among the atoms, and another division would give other shares.", "zero_of_the_shifts": "The blank only adds HfO₂ to HfO₂, which should shift nothing, yet its vacuum step lies 0.26 ± 0.05 V from that of the stack with no layer, for an unknown cause. So the zero of these shifts is unsure by about that much, and those from the blank were mostly more negative than the measured ones.", "threshold_shift_of_all_cells_V": {"mean": -0.908, "standard_error": 0.078, "cells": 128, "mean_from_the_stack_with_no_layer": -0.643}, "r2SCAN": {"vacuum_step_hafnia_less_silica_eV": 1.236, "slab_gap_eV": 3.369, "highest_filled_state_shares": {"Si": 0.0, "O": 0.96, "Hf": 0.04, "Sr": 0.01, "Ta": 0.0}, "lowest_empty_state_shares": {"Si": 0.04, "O": 0.37, "Hf": 0.01, "Sr": 0.02, "Ta": 0.56}, "threshold_shift_V": -1.633, "largest_force_left_eV_per_angstrom": 0.077, "dopants": {"Sr": {"effective_coordination_number": 5.83, "oxygen_bond_angstrom": 2.552, "share_of_its_oxygens_on_Si": 0.59, "share_of_its_oxygens_on_Hf": 0.47}, "Ta": {"effective_coordination_number": 5.44, "oxygen_bond_angstrom": 1.969, "share_of_its_oxygens_on_Si": 0.58, "share_of_its_oxygens_on_Hf": 0.42}}, "Si_O_Si_bridges": 41, "oxygens_on_one_Si": 14, "O_O_bonds": 0}, "structure_from_the_learned_potentials": {"cell_angstrom": [10.5, 10.5, 30.0], "elements": "Si O O Si Si Si Si O O Si Si O Si O O O O O O Si O O Si O O O O Si O Si O Si O O O O O O Si O O O Si O Si O Si Si O Si O Si Si O O Si O O O O O O O Si O Si O O O O O O O O O O Hf O O O O O O Hf Hf O Hf Hf Hf Hf O Hf O O Hf Hf Hf O O O O O O Hf Hf O O O O O O O Hf O O Hf O O O O O Hf O Hf O O O O O O O Hf O Hf O Hf Hf O O O Hf O Hf Hf Sr O O O Sr Ta Sr O O Sr O O O Sr O O Sr Ta O", "tags": "1110011111001010100011011001101010001010101110000111001010011011011101011112112112111111121112112111212211211121221112212111221212211211211122111111111111111111111", "positions_angstrom": [[8.002, 1.486, 13.787], [4.458, 4.815, 10.42], [8.484, 5.966, 14.771], [3.596, 3.694, 6.527], [5.059, 10.08, 8.347], [5.554, 3.023, 14.484], [7.097, 5.664, 13.999], [7.913, 0.084, 12.871], [8.807, 2.774, 13.133], [10.397, 0.42, 10.99], [6.963, 6.134, 8.114], [6.933, 4.547, 8.405], [8.795, 9.206, 12.755], [4.485, 0.013, 5.136], [5.447, 7.622, 11.79], [4.47, 0.942, 7.65], [2.718, 8.718, 12.763], [0.477, 1.61, 7.794], [4.698, 9.013, 7.199], [1.615, 8.083, 6.986], [9.291, 3.095, 17.709], [10.104, 5.746, 9.251], [4.222, 6.594, 6.48], [9.307, 1.588, 11.025], [7.91, 3.672, 10.69], [10.227, 4.294, 7.136], [6.672, 10.283, 8.513], [2.618, 1.974, 11.584], [2.276, 3.366, 12.347], [5.058, 1.201, 6.133], [3.474, 7.501, 15.252], [3.952, 9.093, 5.735], [10.093, 10.263, 9.577], [4.401, 7.62, 5.199], [2.312, 8.982, 5.776], [0.42, 6.954, 6.913], [7.713, 8.222, 16.173], [8.428, 6.353, 7.412], [4.381, 3.465, 9.634], [5.656, 6.439, 7.222], [10.2, 9.698, 12.043], [4.059, 3.789, 8.074], [3.224, 10.129, 13.509], [3.432, 2.275, 10.251], [7.196, 3.254, 9.306], [4.502, 2.638, 5.683], [7.608, 0.792, 7.614], [0.862, 3.185, 7.611], [8.03, 2.126, 8.486], [6.91, 7.074, 11.316], [4.505, 3.68, 13.435], [0.7, 4.881, 10.116], [9.959, 5.845, 7.652], [2.048, 3.235, 6.51], [7.976, 8.293, 11.658], [10.395, 0.1, 8.047], [6.872, 6.825, 9.664], [1.39, 3.783, 9.037], [3.802, 5.15, 5.878], [4.496, 9.611, 9.749], [3.505, 0.911, 12.481], [8.996, 0.065, 7.185], [10.375, 4.073, 11.303], [3.117, 4.47, 13.246], [0.916, 9.347, 7.786], [9.128, 3.092, 11.568], [5.792, 2.562, 9.716], [4.796, 2.317, 15.69], [6.688, 1.162, 6.298], [1.595, 5.995, 10.794], [2.917, 7.122, 7.394], [7.304, 5.852, 12.359], [3.834, 2.46, 20.768], [0.478, 5.922, 19.901], [8.744, 1.668, 20.474], [6.811, 0.332, 24.864], [7.2, 5.625, 20.221], [7.905, 0.792, 18.161], [8.74, 6.108, 23.224], [6.085, 1.385, 19.757], [6.202, 10.496, 16.212], [10.005, 4.068, 22.482], [1.089, 3.216, 19.821], [7.833, 2.749, 18.99], [10.104, 7.77, 19.026], [4.022, 5.392, 16.991], [5.429, 1.213, 17.583], [2.589, 1.3, 19.274], [10.485, 2.365, 21.316], [5.338, 5.908, 23.733], [9.411, 6.258, 17.605], [5.647, 2.281, 21.706], [3.831, 7.792, 18.682], [3.651, 9.5, 23.692], [4.72, 9.035, 19.897], [10.386, 5.969, 21.931], [7.677, 7.686, 22.517], [1.511, 7.103, 17.924], [5.922, 6.764, 14.362], [6.298, 3.112, 17.697], [6.723, 4.91, 24.707], [8.776, 4.415, 19.864], [0.443, 7.609, 22.988], [5.571, 9.951, 23.673], [7.445, 10.334, 20.102], [6.361, 6.112, 21.974], [7.484, 2.775, 22.774], [3.605, 7.72, 21.289], [6.254, 3.85, 20.276], [1.041, 8.346, 20.328], [2.062, 2.572, 22.608], [6.338, 9.361, 18.691], [2.815, 0.643, 22.436], [6.136, 7.979, 23.844], [6.426, 1.885, 13.659], [2.226, 5.941, 16.276], [3.442, 5.039, 19.895], [6.456, 0.364, 22.056], [4.696, 4.195, 22.71], [3.642, 10.423, 20.796], [3.584, 6.64, 24.235], [3.005, 4.045, 21.733], [1.472, 0.948, 17.754], [8.1, 10.204, 16.548], [8.619, 9.366, 23.135], [9.963, 0.9, 22.579], [9.902, 8.85, 17.207], [8.975, 2.496, 24.813], [6.516, 8.616, 21.035], [1.911, 5.734, 22.201], [4.531, 1.386, 23.26], [10.489, 4.377, 18.497], [1.317, 4.386, 17.05], [8.253, 1.024, 23.694], [3.753, 2.581, 18.094], [10.377, 9.524, 21.818], [8.377, 4.151, 23.908], [9.248, 9.416, 20.01], [1.193, 0.762, 20.778], [8.827, 6.995, 20.759], [2.534, 7.767, 22.991], [1.529, 9.698, 22.74], [4.795, 4.318, 18.462], [2.464, 6.817, 19.794], [1.993, 9.354, 16.833], [6.186, 5.95, 18.623], [6.626, 4.253, 14.636], [0.656, 7.033, 15.329], [5.728, 0.24, 11.476], [9.335, 7.242, 15.95], [2.235, 2.368, 15.957], [1.314, 1.108, 11.223], [3.383, 6.047, 12.808], [5.539, 7.553, 16.905], [3.947, 10.476, 18.305], [2.403, 0.106, 14.765], [4.765, 9.522, 13.721], [3.701, 7.01, 10.11], [2.274, 4.658, 14.604], [9.294, 8.45, 14.05], [0.827, 7.184, 12.865], [4.348, 7.593, 13.585], [8.67, 1.034, 15.156]]}, "structure_after_r2SCAN": {"cell_angstrom": [10.5, 10.5, 30.0], "elements": "Si O O Si Si Si Si O O Si Si O Si O O O O O O Si O O Si O O O O Si O Si O Si O O O O O O Si O O O Si O Si O Si Si O Si O Si Si O O Si O O O O O O O Si O Si O O O O O O O O O O Hf O O O O O O Hf Hf O Hf Hf Hf Hf O Hf O O Hf Hf Hf O O O O O O Hf Hf O O O O O O O Hf O O Hf O O O O O Hf O Hf O O O O O O O Hf O Hf O Hf Hf O O O Hf O Hf Hf Sr O O O Sr Ta Sr O O Sr O O O Sr O O Sr Ta O", "tags": "1110011111001010100011011001101010001010101110000111001010011011011101011112112112111111121112112111212211211121221112212111221212211211211122111111111111111111111", "positions_angstrom": [[8.042, 1.524, 13.738], [4.527, 4.861, 10.385], [8.542, 6.066, 14.785], [3.596, 3.694, 6.527], [5.059, 10.08, 8.347], [5.63, 3.132, 14.358], [7.191, 5.764, 13.966], [7.962, 0.134, 12.802], [8.876, 2.796, 13.099], [10.459, 0.503, 10.969], [6.963, 6.134, 8.114], [6.933, 4.547, 8.405], [8.862, 9.271, 12.666], [4.485, 0.013, 5.136], [5.566, 7.764, 11.743], [4.47, 0.942, 7.65], [2.793, 8.827, 12.686], [0.477, 1.61, 7.794], [4.698, 9.013, 7.199], [1.615, 8.083, 6.986], [9.34, 3.427, 17.596], [10.129, 5.765, 9.244], [4.222, 6.594, 6.48], [9.358, 1.657, 10.947], [7.94, 3.711, 10.673], [10.227, 4.294, 7.136], [6.672, 10.283, 8.513], [2.669, 2.065, 11.569], [2.344, 3.468, 12.319], [5.058, 1.201, 6.133], [3.532, 7.67, 15.166], [3.952, 9.093, 5.735], [10.147, 10.285, 9.585], [4.401, 7.62, 5.199], [2.312, 8.982, 5.776], [0.42, 6.954, 6.913], [7.736, 8.393, 16.045], [8.428, 6.353, 7.412], [4.418, 3.5, 9.627], [5.656, 6.439, 7.222], [10.286, 9.801, 12.038], [4.059, 3.789, 8.074], [3.279, 10.227, 13.459], [3.436, 2.34, 10.208], [7.212, 3.263, 9.312], [4.502, 2.638, 5.683], [7.608, 0.792, 7.614], [0.862, 3.185, 7.611], [8.03, 2.126, 8.486], [7.003, 7.166, 11.27], [4.608, 3.799, 13.291], [0.734, 4.906, 10.105], [9.959, 5.845, 7.652], [2.048, 3.235, 6.51], [8.089, 8.388, 11.511], [10.395, 0.1, 8.047], [6.908, 6.853, 9.634], [1.39, 3.783, 9.037], [3.802, 5.15, 5.878], [4.479, 9.617, 9.736], [3.575, 1.004, 12.432], [8.996, 0.065, 7.185], [10.408, 4.128, 11.298], [3.22, 4.601, 13.16], [0.916, 9.347, 7.786], [9.167, 3.139, 11.545], [5.809, 2.576, 9.717], [4.847, 2.505, 15.587], [6.688, 1.162, 6.298], [1.652, 6.014, 10.757], [2.917, 7.122, 7.394], [7.424, 5.971, 12.327], [3.878, 2.825, 20.66], [0.522, 6.256, 19.824], [8.78, 1.976, 20.359], [6.854, 0.686, 24.767], [7.266, 5.911, 20.152], [7.893, 1.12, 18.048], [8.784, 6.463, 23.127], [6.096, 1.675, 19.657], [6.21, 10.711, 16.127], [10.048, 4.422, 22.386], [1.142, 3.543, 19.729], [7.892, 3.065, 18.863], [10.124, 8.066, 18.969], [4.086, 5.661, 16.95], [5.488, 1.497, 17.484], [2.639, 1.62, 19.191], [10.515, 2.724, 21.219], [5.382, 6.263, 23.637], [9.459, 6.506, 17.565], [5.686, 2.624, 21.614], [3.858, 8.14, 18.585], [3.694, 9.854, 23.595], [4.769, 9.372, 19.801], [10.428, 6.318, 21.856], [7.72, 8.041, 22.421], [1.584, 7.318, 17.816], [5.979, 6.832, 14.308], [6.329, 3.414, 17.604], [6.766, 5.264, 24.611], [8.848, 4.697, 19.792], [0.486, 7.964, 22.891], [5.614, 10.305, 23.577], [7.49, 10.672, 20.029], [6.416, 6.456, 21.874], [7.528, 3.129, 22.678], [3.652, 8.072, 21.186], [6.297, 4.155, 20.179], [1.091, 8.684, 20.195], [2.106, 2.926, 22.512], [6.445, 9.626, 18.582], [2.858, 0.998, 22.34], [6.18, 8.333, 23.747], [6.474, 1.942, 13.577], [2.287, 6.144, 16.225], [3.482, 5.376, 19.816], [6.499, 0.718, 21.96], [4.74, 4.55, 22.614], [3.687, 10.769, 20.694], [3.628, 6.994, 24.139], [3.047, 4.398, 21.656], [1.515, 1.206, 17.689], [8.066, 10.356, 16.558], [8.663, 9.72, 23.038], [10.007, 1.254, 22.482], [9.912, 9.068, 17.112], [9.019, 2.85, 24.716], [6.528, 8.982, 20.968], [1.955, 6.089, 22.105], [4.574, 1.74, 23.164], [10.545, 4.692, 18.408], [1.374, 4.592, 16.956], [8.296, 1.378, 23.598], [3.782, 2.882, 17.983], [10.431, 9.895, 21.719], [8.42, 4.505, 23.812], [9.284, 9.734, 19.909], [1.231, 1.114, 20.694], [8.853, 7.315, 20.656], [2.578, 8.121, 22.895], [1.573, 10.053, 22.643], [4.84, 4.586, 18.432], [2.513, 7.137, 19.71], [2.064, 9.592, 16.822], [6.24, 6.245, 18.57], [6.737, 4.32, 14.515], [0.703, 7.2, 15.262], [5.776, 0.2, 11.473], [9.382, 7.431, 15.883], [2.29, 2.582, 15.878], [1.356, 1.213, 11.215], [3.503, 6.174, 12.691], [5.573, 7.792, 16.854], [4.011, 10.782, 18.211], [2.448, 0.225, 14.698], [4.83, 9.631, 13.667], [3.752, 7.064, 10.146], [2.401, 4.851, 14.517], [9.327, 8.458, 13.928], [0.908, 7.262, 12.846], [4.437, 7.7, 13.538], [8.717, 1.067, 15.098]]}, "run_times": ["melt and quench of 2 cells with the learned potential PET-MAD, 64 runs (163 atoms): 2,571 to 5,003 s each on 4 vCPUs (AMD EPYC, Intel Xeon).", "r²SCAN relaxation, 128 runs (163 atoms): 130 to 856 s each on 16 vCPUs (AMD EPYC, Intel Xeon).", "HSE06 single point, 4 runs (163 atoms): 419 to 709 s each on 16 vCPUs (AMD EPYC, Intel Xeon)."]}